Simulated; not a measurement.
{"formula": "LaCrN2H", "space_group": "P4/mmm", "property": "relaxed structure and formation energy", "method": {"name": "r²SCAN", "program": "dft", "known_error": "On magnetic metals in our tests, it missed measured formation enthalpies by 0.08 eV per atom and volumes by 2% on average. Its competing phases and elements may have used any of our builds. Put on one zero, their energies agreed within 0.13 meV per atom in nine of ten, but about one magnetic run in fifty ended in another state."}, "notes": ["A learned potential took the relaxation's first steps, and DFT finished it. No distortion of lower symmetry was looked for, except any that an order of spins or orbitals brings, so the crystal may be unstable against one.", "The hull is built from a list of measured and predicted phases of these elements, in the same method. Most of those were relaxed by a learned potential and then loosely by DFT, which in a few left the potential's cell as it was.", "In our tests the cohesive energies of 22 transition metals missed by 0.4 eV per atom on average, and a compound carries its elements' errors in proportion.", "The states at the Fermi level are averaged over about 0.1 eV.", "The formation energy leaves out zero-point energy, which matters with so much hydrogen.", "Our list of phases has no other structure of this formula, so none was compared.", "r²SCAN can give a metal moments that are too large, or that the real one lacks, and can choose the wrong order."], "values": {"formation_energy_eV_per_atom": -0.955, "energy_above_hull_meV_per_atom": 90, "cohesive_energy_eV_per_atom": 4.82, "band_gap_eV": 0.0, "states_at_fermi_level_per_eV_per_atom": 0.21, "unenhanced_sommerfeld_coefficient_mJ_per_K2_per_mol_of_atoms": 0.5, "density_g_per_cm3": 6.71, "volume_Å3_per_atom": 10.89, "magnetic_order": "antiferromagnetic", "kind_of_order_is_decided_in_this_method": true, "net_moment_μB_per_formula_unit": 0.0, "dimensions_of_bonding": 3, "is_polar": false, "nearest_neighbours_Å": {"Cr–H": 1.8, "Cr–N": 1.95, "La–N": 2.65}, "neighbours": {"La": "8 N at 2.65 Å, 4 H at 2.75 Å, 8 Cr at 3.29 Å and 2 La at 3.60 Å [LaN₈H₄ cuboctahedron]", "Cr": "2 H at 1.80 Å, 4 N at 1.95 Å and 8 La at 3.29 Å [CrH₂N₄ octahedron]", "N": "2 Cr at 1.95 Å (180° apart) and 4 La at 2.65 Å", "H": "2 Cr at 1.80 Å (180° apart) and 4 La at 2.75 Å"}, "shortest_distances_of_other_pairs_Å": {"Cr–Cr": 3.6}, "lowest_mixture_of_other_formulas": [{"formula": "La2CrN4", "space_group": "Pnma", "share_of_atoms": 0.467, "formation_energy_eV_per_atom": -1.357, "structure_is_from": "Alexandria"}, {"formula": "CrN", "space_group": "Fm-3m", "share_of_atoms": 0.267, "formation_energy_eV_per_atom": -0.862, "structure_is_from": "the Materials Project"}, {"formula": "LaH3", "space_group": "P6_3cm", "share_of_atoms": 0.267, "formation_energy_eV_per_atom": -0.683, "structure_is_by_analogy": true}], "energy_above_that_mixture_meV_per_atom": 90}, "structure": {"cell": {"a": 3.89, "c": 3.599}, "sites": [["La", "1a", 0, 0, 0], ["Cr", "1d", 0.5, 0.5, 0.5], ["N", "2e", 0, 0.5, 0.5], ["H", "1c", 0.5, 0.5, 0]], "relaxed_in": "r²SCAN", "before_relaxation": {"source": "a calculated one, made by putting other elements into a structure from the Materials Project or the Crystallography Open Database and relaxing it with the learned potential PET-OMat", "space_group": "P4/mmm", "cell": {"a": 3.85, "c": 3.658}, "sites": [["La", "1a", 0, 0, 0], ["Cr", "1d", 0.5, 0.5, 0.5], ["N", "2e", 0, 0.5, 0.5], ["H", "1c", 0.5, 0.5, 0]]}}, "notes_on_the_results": {"notes": ["Through its 8 N and 4 H, La shares faces with 6 La and 8 Cr, and corners with 12 La. Through its 4 N and 2 H, Cr shares faces with 8 La, and corners with 6 Cr (Cr–H/N–Cr 180°).", "The formation energy is relative to double hcp La, antiferromagnetic bcc Cr, N₂ molecules and H₂ molecules.", "It has no gap, as the valence and conduction bands overlap, by at least 0.30 eV."]}, "run_times": {"relaxation_and_ground_state": ["r²SCAN single point, 22 runs: from 6 s (5 atoms, 180 k-points, spin-polarised) to 27 s (10 atoms, 384 k-points, spin-polarised, light settings) on 4 vCPUs (Intel Xeon), summing to 5.0 min.", "r²SCAN single point, 2 runs (spin-polarised): 14 s (20 atoms, 200 k-points, light settings) and 17 s (10 atoms, 10×10×10 k-mesh) on 16 vCPUs (Intel Xeon).", "r²SCAN relaxation (5 atoms, 686 k-points, spin-polarised, 6 steps): 25 s on 4 vCPUs (Intel Xeon).", "r²SCAN relaxation, 2 runs (10 atoms, spin-polarised): 8 s (7×7×7 k-mesh, 5 steps) and 19 s (320 k-points, 7 steps) on 16 vCPUs (Intel Xeon).", "r²SCAN single point with band energies, 3 runs (10 atoms, 10×10×10 k-mesh, spin-polarised): from 15 s (bands at 17 k-points) to 27 s (bands at 572 k-points) on 16 vCPUs (Intel Xeon), summing to 61 s.", "Together these used 53 vCPU-minutes."]}}